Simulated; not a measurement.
{"formula": "V3O7(OH)", "space_group": "P2_1/m", "property": "Bader charges", "method": {"name": "r²SCAN+rVV10, with Bader's analysis of the density", "program": "our DFT code", "known_error": "In our tests on over 100 crystals, our DFT code's and VASP's mean charges of an element differed by 0.01 e in the median, and by about 0.3 e at most, in perchlorates, where our DFT code's match a calculation with all the electrons."}, "notes": ["Sites are numbered by element in the order of the structure's list, and are given only where an element's atoms differ by 0.05 e or more.", "A Bader charge is not an oxidation state: in a salt it's usually smaller, and in an alloy it also counts how the atoms share the space.", "Our own script averages the atoms' charges, and gives any maximum of the density on a bond between two like atoms of a non-metal or metalloid to those atoms.", "The remaining notes are on the crystal's structure and ground state.", "In our tests on thirteen oxides of pentavalent V, the gap in r²SCAN was from 13% narrower than the measured one to 30% wider, and more often wider."], "values": {"mean_charges_e": {"V": 2.31, "O": -0.95, "H": 0.65}, "charges_of_unlike_sites_e": {"O1": -1.13, "O2": -0.7, "O3": -0.7, "O4": -0.94, "O5": -0.76, "O6": -1.1, "O7": -1.09, "O8": -1.16}, "mean_basin_volumes_Å3": {"V": 6.6, "O": 13.6, "H": 2.5}}, "structure": {"cell": {"a": 6.379, "b": 3.558, "c": 11.952, "beta": 104.4}, "sites": [["V", "2e", 0.1499, 0.25, 0.4197], ["V", "2e", 0.2589, 0.25, 0.6851], ["V", "2e", 0.3003, 0.25, 0.9634], ["O", "2e", 0.0938, 0.25, 0.8279], ["O", "2e", 0.171, 0.25, 0.0589], ["O", "2e", 0.279, 0.25, 0.3238], ["O", "2e", 0.3498, 0.25, 0.5578], ["O", "2e", 0.4709, 0.25, 0.789], ["O", "2e", 0.6133, 0.25, 0.0435], ["O", "2e", 0.8383, 0.25, 0.3252], ["O", "2e", 0.9314, 0.25, 0.5701], ["H", "2e", 0.9397, 0.25, 0.8237]], "relaxed_in": "r²SCAN+rVV10", "starting_structure": "a calculated one from the Open Quantum Materials Database"}, "ground_state": {"method": "r²SCAN+rVV10", "program": "our DFT code", "energy_above_hull_meV_per_atom": 27, "magnetic_order": "none"}, "run_times": {"this_property": ["Our DFT code, r²SCAN+rVV10 single point with Bader charges (24 atoms, 144 k-points): 27 s on 16 vCPUs (Intel Xeon)."]}}